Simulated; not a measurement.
{"formula": "Bi2GeSe4", "space_group": "R3m", "property": "large polarons", "method": {"name": "r²SCAN+rVV10, by Fröhlich's model and Feynman's solution of it, from the band masses, the Born charges and the vibrations at Γ, with the response to a field in r²SCAN", "program": "dft", "known_error": "In our tests on six simple semiconductors and halides, the electrons' coupling lay within 20% of the value that follows from measurements in five (listed by Devreese, arXiv:cond-mat/0004497) and was half of it in CuCl (whose measured phonon we took from memory), and holes, edges of d or f bands and compounds of Pb, Bi or Po weren't tested."}, "notes": ["Spin–orbit coupling is left out. Where an edge is made of the levels of Bi or Se, other than s levels, it can change that carrier's mass severalfold, and the other values change with the mass.", "Masses are in electron masses, at the polar phonons' energy from each band edge, and α is the Fröhlich coupling. The model leaves out short-range forces, which can trap a carrier whatever its α.", "Here k is in the reciprocal vectors of the cell that is given.", "The remaining notes are on the crystal's structure and ground state.", "Without spin–orbit coupling, the gap in r²SCAN+rVV10 of a compound of Pb, Bi or Po can be far wider than the real one, as it is in PbTe and Bi₂Te₃.", "With spin–orbit coupling a gap in r²SCAN+rVV10 is usually too narrow, so it needn't be nearer the real one than the gap without."], "caution": "Some of these results are doubtful; see the notes after them.", "values": {"electron_frohlich_coupling": 0.567, "electron_polaron_binding_meV": 9.5, "electron_polaron_mass_m_e": 0.54, "hole_frohlich_coupling": 0.543, "hole_polaron_binding_meV": 9.2, "hole_polaron_mass_m_e": 0.57, "mean_longitudinal_polar_phonon_meV": 17}, "structure": {"cell": {"a": 4.068, "c": 39.996}, "sites": [["Bi", "3a", 0, 0, 0], ["Bi", "3a", 0, 0, 0.4317], ["Ge", "3a", 0, 0, 0.5709], ["Se", "3a", 0, 0, 0.1378], ["Se", "3a", 0, 0, 0.2927], ["Se", "3a", 0, 0, 0.7147], ["Se", "3a", 0, 0, 0.8736]], "relaxed_in": "r²SCAN+rVV10", "starting_structure": "a calculated one, made by putting other elements into a structure from the Materials Project or the Crystallography Open Database and relaxing it with the learned potential PET-OMat"}, "ground_state": {"method": "r²SCAN+rVV10", "program": "dft", "energy_above_hull_meV_per_atom": 47, "magnetic_order": "none"}, "notes_on_the_results": {"notes": ["ε∞ is 21.08 and ε₀ is 51.0, and 1/ε∞ − 1/ε₀, as a mean over directions, is 0.0264. The longitudinal polar modes that screen most lie between 13 and 22 meV.", "Electrons, at the zone-boundary point k = (0, 0, 1.5): the conductivity mass is 0.48, and α uses ⟨√m⟩² = 0.59. Summed over the polar modes, α is 0.57, and with a mean phonon of 17 meV the length √(ħ/2mω) is 19.8 Å. The polaron is bound by 9.5 meV, and its mass is 0.54. With the band's anisotropy, the coupling adds to the polaron's mass, to first order, as α = 0.70 would in a round band. By direction and band, the masses run from about 0.36 to 2.8 or more, so one mass stands for them only roughly.", "Holes, at a point near k = (0, 0.09, 0.44): the conductivity mass is 0.52, and α uses ⟨√m⟩² = 0.51. Summed over the polar modes, α is 0.54, and with a mean phonon of 17 meV the length √(ħ/2mω) is 21.1 Å. The polaron is bound by 9.2 meV, and its mass is 0.57. With the band's anisotropy, the coupling adds to the polaron's mass, to first order, as α = 0.61 would in a round band. By direction and band, the masses run from about 0.27 to 1.5 or more, so one mass stands for them only roughly. At 0.20 Å⁻¹ from this edge the band is still within 0.03 eV of it, where even the heaviest fitted mass would put it 0.10 eV away. So the band is flatter along that way than the model takes it to be, or has another valley there, and these carriers' values are rough.", "Each band within 0.12 eV of an edge is calculated out to 0.4 Å⁻¹ from it, and interpolated smoothly between the calculated directions. The conductivity mass is from the carriers' mean squared speed in those bands, by Boltzmann's weights. Their kT is set to two fifths of the phonons' energy, so that a parabolic band's current would be carried at that energy.", "For the coupling and the range of masses, a band is taken as a parabola in each direction, which understates α and the polaron's mass where it flattens further out. Where it doesn't reach the phonons' energy, the parabola is fitted where it comes nearest to that, and is rough. In the coupling, a split-off band counts by its Boltzmann factor at 300 K, or is left out if it's over 0.04 eV away and flat in some direction. A polaron's mass is the conductivity mass times the factor that Feynman's whole solution gives for the ellipsoid that best fits its band.", "With so narrow a calculated gap, ε∞ and a light band's mass can be far off, and the polarons' values with them.", "Spin–orbit coupling closes the gap in r²SCAN+rVV10, so these values, which leave it out, may be far off.", "The remaining notes are on the crystal's structure and ground state.", "Another structure of this formula, one built by analogy with a form of PbBi₂Se₄, in space group R-3m, lies 20 meV per atom below the crystal."]}, "run_times": {"this_property": ["r²SCAN+rVV10 finite-difference Γ-point phonons with their ground state (7 atoms, 256 k-points): 77 s on 16 vCPUs (AMD EPYC).", "r²SCAN DFPT permittivity and Born charges with their ground state (7 atoms, 256 k-points, 2,312-point k-mesh for the density and further k-points of its own for the field's response): 3.1 min on 16 vCPUs (AMD EPYC).", "r²SCAN+rVV10 single point with band energies, 6 runs (7 atoms, 128 k-points): from 7 s (bands at 11 k-points) to 40 s (bands at 169 k-points) on 4 vCPUs, summing to 99 s.", "Together these used 76 vCPU-minutes."]}}